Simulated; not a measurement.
{"formula": "CrSnO4", "space_group": "I-4m2", "property": "relaxed structure and formation energy", "method": {"name": "r²SCAN+U (U = 1 eV on Cr)", "program": "dft", "known_error": "On oxides and halides with a U in our tests, it missed measured formation enthalpies by 0.03 eV per atom and volumes by 1% on average. Its competing phases and elements may have used any of our builds. Put on one zero, their energies agreed within 0.13 meV per atom in nine of ten, but about one magnetic run in fifty ended in another state."}, "notes": ["A learned potential took the relaxation's first steps, and DFT finished it. No distortion of lower symmetry was looked for, except any that an order of spins or orbitals brings, so the crystal may be unstable against one.", "The values with spin–orbit coupling rest on a further run, with no atom moved and the spins started along c. All the others leave it out.", "The hull is built from a list of measured and predicted phases of these elements, in the same method. Most of those were relaxed by a learned potential and then loosely by DFT, which in a few left the potential's cell as it was.", "The energies of the metals with a U, and of O₂, F₂ and Cl₂, each have a shift that is fitted to measured formation enthalpies.", "A label such as O1 counts that element's sites, in the structure's order.", "The formation energy is relative to Cr's fitted energy, grey Sn and O₂'s fitted energy.", "r²SCAN+U can choose the wrong magnetic order, or give one to a crystal that really has none."], "caution": "Some of these results are doubtful; see the notes after them.", "structure": {"cell": {"a": 3.8, "c": 10.064}, "sites": [["Cr", "2a", 0, 0, 0], ["Sn", "2c", 0, 0.5, 0.25], ["O", "4e", 0, 0, 0.1927], ["O", "4f", 0, 0.5, 0.035]], "relaxed_in": "r²SCAN+U (U = 1 eV on Cr)", "before_relaxation": {"source": "a calculated one from the Alexandria database", "space_group": "I-4m2", "cell": {"a": 3.855, "c": 10.261}, "sites": [["Cr", "2a", 0, 0, 0], ["Sn", "2c", 0, 0.5, 0.25], ["O", "4e", 0, 0, 0.192], ["O", "4f", 0, 0.5, 0.0358]]}}, "values": {"formation_energy_eV_per_atom": -1.861, "energy_above_hull_meV_per_atom": 162, "band_gap_eV": 0.0, "states_at_fermi_level_per_eV_per_atom": 0.05, "unenhanced_sommerfeld_coefficient_mJ_per_K2_per_mol_of_atoms": 0.13, "density_g_per_cm3": 5.36, "volume_Å3_per_atom": 12.11, "magnetic_order": "ferromagnetic", "kind_of_order_is_decided_in_this_method": false, "net_moment_μB_per_formula_unit": 2.0, "formation_energy_with_spin_orbit_eV_per_atom": -1.857, "band_gap_with_spin_orbit_eV": 0.0, "states_at_fermi_level_with_spin_orbit_per_eV_per_atom": 0.05, "dimensions_of_bonding": 3, "is_polar": false, "nearest_neighbours_Å": {"Cr–O": 1.93, "Sn–O": 1.99}, "neighbours": {"Cr": "6 O (4 at 1.93 and 2 at 1.94 Å) [CrO₆ octahedron, angles 80 to 100°]", "Sn": "6 O (4 at 1.99 and 2 at 2.16 Å)", "O1": "1 Cr at 1.94 Å and 2 Sn at 1.99 Å", "O2": "2 Cr at 1.93 Å (159° apart) and 1 Sn at 2.16 Å"}, "shortest_distances_of_other_pairs_Å": {"Cr–Sn": 3.15, "Cr–Cr": 3.8, "Sn–Sn": 3.8}, "lowest_mixture_of_other_formulas": [{"formula": "CrO2", "space_group": "P4_2/mnm", "share_of_atoms": 0.5, "formation_energy_eV_per_atom": -2.077, "structure_is_from": "the Materials Project"}, {"formula": "SnO2", "space_group": "P4_2/mnm", "share_of_atoms": 0.5, "formation_energy_eV_per_atom": -1.968, "structure_is_from": "the Materials Project"}], "energy_above_that_mixture_meV_per_atom": 162}, "notes_on_the_results": {"notes": ["The states at the Fermi level are averaged over about 0.1 eV. Its bands overlap so little that this average may be what gives it most of them, so they and the Sommerfeld coefficient are only rough.", "Another state ties with parallel spins, which are shown by convention.", "Through its 6 O, Cr shares edges with 4 Sn, and corners with 4 Cr (Cr–O–Cr 159°). Through its 6 O, Sn shares edges with 4 Cr, and corners with 4 Sn (Sn–O–Sn 146°).", "Another structure of this formula, one from Alexandria in space group P2_1/c, lies 93 meV per atom below the crystal. That structure has a formation energy of −1.953 eV per atom and 10.8 Å³ per atom, and is listed with 12 atoms in its primitive cell. On its own mesh of k-points, that structure's gap is 0.4 eV in r²SCAN+U (a full calculation may find another magnetic order, and a gap that differs by about 1 eV).", "The magnetic order is undecided, since the lowest states are too close to rank with confidence.", "The Cr ions lie on a symmetry axis and, by a rough count from the net moment, may have their d level partly filled, and no run started from a Jahn–Teller distortion that alternates from ion to ion. So r²SCAN+U could have missed a gap that needs such a distortion, or an order of the orbitals or charges.", "Occupations of the d shells' natural orbitals, out of 1 for each spin, with U = 1 eV on Cr: Cr, majority 0.95 × 2, 0.52, 0.43, 0.36 and minority 0.30, 0.29, 0.17, 0.12 × 2.", "The electrons with a U may settle in several states, and this is the lowest that a search found in this cell.", "It has no gap, as the valence and conduction bands overlap, by at least 0.15 eV.", "With spin–orbit coupling it has no gap, as the valence and conduction bands, of both spins together, overlap by at least 0.15 eV. Without it there is none, as they overlap by at least 0.15 eV. The two overlaps come from different k-points, so a change in them needn't all be the coupling's.", "The crystal comes out as a metal with its U, which suits insulators: a U favours moments, and an order of charges or orbitals that would open a gap can be missed."]}, "run_times": {"relaxation_and_ground_state": ["The learned potential PET-OMat, first guess at the structure, which DFT may not use (6 atoms): 9 s on 4 vCPUs (AMD EPYC).", "r²SCAN+U single point, 24 runs: from 5 s (6 atoms, 75 k-points, spin-polarised, light settings) to 29 s (24 atoms, 98 k-points, spin-polarised, light settings) on 4 vCPUs (AMD EPYC), summing to 4.8 min.", "r²SCAN+U single point, 4 runs (spin-polarised): from 12 s (12 atoms, 288 k-points, light settings) to 63 s (12 atoms, 600 k-points) on 16 vCPUs (AMD EPYC), summing to 1.9 min.", "r²SCAN+U search for the lowest filling of the orbitals, 2 runs (6 atoms, 32 k-points, spin-polarised, light settings): 6 to 8 s each on 4 vCPUs (AMD EPYC).", "r²SCAN+U relaxation (6 atoms, 512 k-points, spin-polarised, 6 steps): 13 s on 16 vCPUs (AMD EPYC).", "r²SCAN+U single point with band energies, 2 runs (6 atoms, 1,200 k-points, spin-polarised): 15 s (bands at 284 k-points) and 23 s (bands at 847 k-points) on 16 vCPUs (AMD EPYC).", "r²SCAN+U single point with band energies, 2 runs (6 atoms, 1,200 k-points, spin-polarised): 20 s (bands at 13 k-points) and 22 s (bands at 10 k-points) on 4 vCPUs (AMD EPYC).", "r²SCAN+U single point with density of states (6 atoms, 243 k-points, 1,944-point k-mesh for the density of states, spin-polarised): 22 s on 4 vCPUs (AMD EPYC).", "r²SCAN+U+SOC single point with density of states (6 atoms, 243 k-points, 1,944-point k-mesh for the density of states): 15 s on 16 vCPUs (AMD EPYC).", "r²SCAN+U+SOC single point with band energies (6 atoms, 243 k-points, bands at 13 k-points): 20 s on 4 vCPUs (AMD EPYC).", "Together these used 75 vCPU-minutes."]}}